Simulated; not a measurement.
{"formula": "Pt6AgSb", "space_group": "Fm-3m", "property": "optical response and colour of a metal", "method": {"name": "r²SCAN", "program": "dft", "known_error": "In our tests on 21 metals, its reflectance near 633 nm missed the measured one by 4 percentage points in the median, but by 19 to 28 in copper, TiN and AuAl₂, and in an earlier test by 38 in VN."}, "notes": ["The spectrum is that of independent particles, without local fields or spin–orbit coupling. The free electrons' damping isn't calculated, but taken as 0.1 eV. The transitions between bands are smeared by 0.1 eV, and their lifetimes, which would smooth peaks and dips, are left out.", "A reflectance is a flat surface's at normal incidence, and the colour is that of its mirror reflection in daylight. They and ε are means over polarisations. The film is free-standing and has that mean ε, and the sunlight is AM1.5G. The sphere is far smaller than the wavelength, and a value for a range is a mean over photon energy. The dip is the lowest clear local minimum from 390 to 750 nm, and its place is only rough.", "The lowest plasmon is taken as the first energy at which ε₁ rises through zero with an ε₂ under 2, or under 5 if that zero is sharp. The strongest peak of energy loss can lie far higher. Over 8 eV ε₁ often grazes zero, so the plasmon can be many eV wide, and another zero could have counted. Its energy hasn't been tested against measurement."], "values": {"unscreened_plasma_energy_of_free_electrons_eV": 4.2, "lowest_plasmon_eV": 23.36, "interband_onset_eV": null, "reflectance_percent": {"450 nm": 58, "550 nm": 61, "633 nm": 59, "650 nm": 60}, "permittivity_at_633_nm": {"ε1": -1.3, "ε2": 26}, "dip_in_reflectance": {"wavelength_nm": 600, "reflectance_percent": 57}, "interband_ε2": {"0.5 eV": 48, "0.75 eV": 55, "1 eV": 53, "1.25 eV": 41, "1.5 eV": 37, "2 eV": 25, "3 eV": 18, "5 eV": 7.1}, "plasmonic_quality_−ε1/ε2_at_633_nm": 0.05, "colour_CIELAB": {"L*": 82, "a*": -4, "b*": 2, "C*": 4}, "sunlight_absorbed_by_an_opaque_piece_percent": 37, "daylight_through_a_10_nm_film_percent": 16, "absorption_of_a_small_sphere_in_water_um2_per_um3": {"400 to 700 nm": 12, "700 to 1350 nm": 3.7}, "mean_interband_ε2_from_800_to_2500_nm": 47}, "structure": {"cell": {"a": 8.011}, "sites": [["Pt", "24d", 0, 0.25, 0.25], ["Ag", "4a", 0, 0, 0], ["Sb", "4b", 0.5, 0.5, 0.5]], "relaxed_in": "r²SCAN", "starting_structure": "a calculated one, made by putting other elements into a structure from the Materials Project or the Crystallography Open Database and relaxing it with the learned potential PET-OMat"}, "ground_state": {"method": "r²SCAN", "program": "dft", "energy_above_hull_meV_per_atom": 32, "magnetic_order": "none"}, "notes_on_the_results": {"notes": ["The mean ε₁ first rises through zero at 0.63 eV, but with an ε₂ of 54 that is too damped to count as a plasmon. The lowest zero that is sharp, or has little loss, is the plasmon at 23.36 eV.", "The mean ε₂ of the transitions between bands is already over 1 at 0.3 eV, the lowest energy that is looked at, so no onset is given. A clear window, in which it stays under 1 just above the plasmon, is looked for only where the plasmon lies under 5 eV.", "The absorption of a small sphere of it in water has no strong, clear peak between 0.5 and 5 eV, but rises to 73 μm² per μm³ by 5 eV. The sphere's plasmon needs ε₁ near −3.5 and a small ε₂."]}, "run_times": {"this_property": ["r²SCAN single point with independent-particle optics (8 atoms, 8×8×8 k-mesh, 141 bands, k·p interpolation between the k-points): 42 s on 4 vCPUs (AMD EPYC)."]}}